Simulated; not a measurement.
{"formula": "Sr2SnO4", "space_group": "I4/mmm", "property": "pair of antisites", "of": {"defect": "Sn and Sr on each other's sites", "charge": 0}, "method": {"name": "r²SCAN supercell, relaxed in a fixed cell", "program": "dft", "known_error": "It wasn't checked against measurement; in seven tests a larger cell changed it by up to 0.34 eV, and may change it by more where the two atoms aren't neighbours or leave their sites."}, "notes": ["Two nearby atoms of unlike elements, from among Sn and Sr, were exchanged in a supercell of 63 atoms that repeats every 10.7 Å, and all atoms were relaxed in the fixed cell.", "Only the neutral defect was calculated, though in a crystal with a gap a charged one may cost less.", "The values leave out spin–orbit coupling.", "The remaining notes are on the crystal's structure and ground state.", "The gap in r²SCAN is typically 20 to 30% too narrow, by our tests."], "values": {"energy_to_exchange_two_nearby_atoms_eV": 4.5}, "structure": {"cell": {"a": 4.057, "c": 12.622}, "sites": [["Sr", "4e", 0, 0, 0.3537], ["Sn", "2a", 0, 0, 0], ["O", "4c", 0, 0.5, 0], ["O", "4e", 0, 0, 0.1633]], "relaxed_in": "r²SCAN", "starting_structure": "a calculated one from the Materials Project"}, "ground_state": {"method": "r²SCAN", "program": "dft", "energy_above_hull_meV_per_atom": 6, "magnetic_order": "none"}, "notes_on_the_results": {"notes": ["The pair is Sn–Sr (3.41 Å), whose exchange takes 4.50 eV.", "The mean distance to the atoms that were nearest to each site goes from 2.04 to 2.36 Å with Sr on Sn's site (6 O, which end at 2.30 to 2.47 Å) and from 2.40 to 2.02 Å with Sn on Sr's site (1 O). The distances that shorten by 0.4 Å or more, to under 3.6 Å, are 1 O–Sr from 2.88 to 2.28 Å, 2 O–Sr from 2.88 to 2.39 Å, 4 O–Sn from 2.88 to 2.10 Å, 4 O–O from 4.06 to 2.95 Å, 2 O–O from 3.61 to 2.95 Å, 2 O–O from 3.61 to 3.14 Å and 2 more, which may include new bonds. Besides, 9 O move by 0.8 to 1.1 Å.", "The crystal's gap in r²SCAN is 3.58 eV, and the swap leaves 6.0 electrons in it, about 0.4 eV above the valence band. Its empty levels lie down to about 0.3 eV under the conduction band, and further filled levels lie up to about 0.1 eV above the valence band.", "A learned potential (PET-OMat) gave DFT its first guess. It also pushed the atoms around this pair to look for other minima, and the lowest that it reached in that way led DFT to a higher form. Also relaxed: the same pair from a pushed guess, 0.02 eV higher.", "The remaining notes are on the crystal's structure and ground state.", "The crystal lies 6 meV per atom above another structure of this formula, one from the Materials Project in space group P4_2/ncm."]}, "run_times": {"this_property": ["The learned potential PET-OMat, relaxations of a supercell with an antisite pair (63 atoms, 1 defect position): 69 s on 16 vCPUs (Intel Xeon).", "r²SCAN relaxation in a fixed cell, 3 runs (63 atoms, 2×2×2 k-mesh): from 25 s (6 steps) to 49 s (7 steps) on 16 vCPUs (AMD EPYC), summing to 1.8 min.", "r²SCAN single point, 6 runs (63 atoms): from 24 s (2×2×2 k-mesh, spin-polarised) to 50 s (3×3×3 k-mesh) on 16 vCPUs (AMD EPYC), summing to 3.7 min.", "r²SCAN single point, 2 runs (7 atoms): 6 s (243 k-points) and 6 s (72 k-points) on 4 vCPUs (AMD EPYC).", "Together these used 1.8 vCPU-hours.", "Its runs, timed or not, include those on the perfect crystal."]}}